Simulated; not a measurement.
{"formula": "MgNi2In", "space_group": "Fm-3m", "property": "phonon-limited electrical resistivity", "method": {"name": "Harmonic phonons and their coupling to the electrons by linear response in r²SCAN, without spin–orbit coupling, and then the Boltzmann equation, whose result our own script scales to the converged plasma energy", "program": "dft", "known_error": "In our tests it gave 0.35 to 1.6 times the measured resistivities of 37 compounds, and typically 0.85 times."}, "notes": ["The mesh of phonons stands for a supercell 13 Å wide. The electrons' smearing of 0.4 eV, with which the phonons were calculated, can hide a weak charge-density wave. For the sums over the Fermi surface, the phonons and their coupling were interpolated onto a much denser mesh.", "The wire is a square one along an edge of the cubic cell, whose walls scatter every electron diffusely. Wires in other directions may differ: in our two tests on cubic metals, they gave up to 7% more in NiAl, and about twice as much in ReO₃.", "Spin fluctuations are left out, and if they are strong here they would add to the resistivity.", "In our tests on 20 superconductors, λ in r²SCAN was typically 1.5 times the value inferred from experiment."], "caution": "Some of these results are doubtful; see the notes after them.", "values": {"resistivity_300K_microohm_cm": 6.3, "resistivity_rise_300K_percent_per_K": 0.35, "resistivity_77K_microohm_cm": 1.1, "resistivity_of_8nm_wire_along_best_of_three_axes_300K_microohm_cm": 17, "current_weighted_mean_free_path_300K_nm": 16, "drude_lifetime_300K_fs": 18, "electronic_thermal_conductivity_by_wiedemann_franz_300K_W_per_m_K": 120, "plasma_energy_eV": 6.6, "root_mean_square_fermi_speed_1e6_m_per_s": 0.66, "states_of_both_spins_at_fermi_level_per_eV_per_atom": 0.55, "electron_phonon_coupling_lambda": 0.24, "transport_electron_phonon_coupling": 0.26, "phonon_energy_below_which_half_of_the_transport_coupling_lies_meV": 14, "phonon_energy_below_which_half_of_the_resistivity_at_77K_lies_meV": 11}, "structure": {"cell": {"a": 6.118}, "sites": [["Mg", "4a", 0, 0, 0], ["Ni", "8c", 0.25, 0.25, 0.25], ["In", "4b", 0.5, 0.5, 0.5]], "relaxed_in": "r²SCAN", "starting_structure": "a calculated one from the Materials Project"}, "ground_state": {"method": "r²SCAN", "program": "dft", "energy_above_hull_meV_per_atom": 15, "magnetic_order": "none"}, "notes_on_the_results": {"notes": ["In μΩ cm, the resistivity is 1207 times the transport coupling, λ_tr, over the square of the plasma energy in eV, times 0.97 for how fully 300 K excites the phonons, and times 0.89 for the rest: the current favours the states that scatter least, and the bands change within kT of the Fermi level. The rise with temperature and the value at 77 K are by Ziman's formula, which at 77 K lay 10 to 80% above the full Boltzmann equation in our tests.", "The mean free path isn't scaled to the converged plasma energy, and its convergence with the mesh for the Fermi surface wasn't checked. With an eighth of the points on the mesh for the Fermi surface, the resistivity comes out 2% higher, and the wire's differs by 1%. The full mesh's density of states is within 3% of the converged one. The phonons' own mesh wasn't refined. The phonons were calculated directly at none of the wavevectors that would double the primitive cell, so an instability there could be missed."]}, "run_times": {"this_property": ["r²SCAN single point (4 atoms, 6×6×6 k-mesh): 3 s on 4 vCPUs (Intel Xeon).", "r²SCAN relaxation, 2 runs (4 atoms, 4 steps): 8 s (9×9×9 k-mesh) and 11 s (15×15×15 k-mesh) on 4 vCPUs (Intel Xeon).", "r²SCAN DFPT electron–phonon coupling with its ground state, Boltzmann resistivity and Eliashberg equations (4 atoms, 9×9×9 k-mesh, 3×3×3 q-mesh, 22×22×22 fine k- and q-mesh): 4.7 min on 16 vCPUs (AMD EPYC).", "Together these used 76 vCPU-minutes."]}}